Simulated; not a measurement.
{"formula": "MnH2Cl6", "space_group": "C2/c", "property": "orbital make-up of the electronic states", "method": {"name": "r²SCAN+U+rVV10 (U = 1.7 eV on Mn), with Löwdin's projections of the states", "program": "our DFT code", "known_error": "In our tests on eleven compounds of Cr to Ni, VASP's U, which acts on other orbitals than our DFT code's, gave the d states 1 to 9 points more of the valence edge, in one made the lowest empty state another band's, and moved the d states' centre up by up to 0.4 eV and the anion's p down by up to 0.6 in the five where those were compared, while another choice of orbitals often changes a share by 10 to 60% of itself."}, "notes": ["Our DFT code projects the states on free atoms' orbitals, made orthogonal by Löwdin's method, and our own script averages over energy, so counts and shares are approximate.", "A shell's centre is the mean energy of the middle 80% of its filled states, over all its element's atoms, and its marks are the means around their 10% and 90% points. Its count includes its share of the bonds, so a formally empty shell has one too.", "Energies are from the valence-band top, and states are counted down to −12 eV, or −17 for Cl 3p. A shell may have gaps between its marks, so its centre is a mean and needn't be a level. Weight in a distant band can pull a mark far out, and the centre too.", "The U lowers the filled states of the shell that it acts on and raises the empty ones, so these figures depend on its size.", "The shares of the highest filled and the lowest empty state are means over any states that are degenerate with them. Those within 0.3 eV can differ, since a flatter band nearby can outweigh that state.", "The rest of the states lies in shells that aren't named, such as most elements' outer s, or in no orbital, as between the atoms. Most metals' empty p shells aren't projected on, so their neighbours' counts and shares take in part of that weight.", "The remaining notes are on the crystal's structure and ground state.", "In our tests on five chlorides and bromides, the gap in r²SCAN with a U was up to 1.5 eV too narrow.", "r²SCAN+U+rVV10 can choose the wrong magnetic order, or give one to a crystal that really has none."], "caution": "The crystal's structure or ground state is in some doubt; see the notes after the results.", "structure": {"cell": {"a": 12.317, "b": 10.762, "c": 5.838, "beta": 96.37}, "sites": [["Mn", "4e", 0, 0.0901, 0.25], ["H", "8f", 0.1258, 0.4767, 0.8062], ["Cl", "8f", 0.1053, 0.0721, 0.5988], ["Cl", "8f", 0.1103, 0.2291, 0.1331], ["Cl", "8f", 0.1302, 0.4075, 0.6243]], "relaxed_in": "r²SCAN+U+rVV10 (U = 1.7 eV on Mn)", "starting_structure": "a calculated one from the Alexandria database"}, "values": {"filled_shells": {"Mn 3d": {"electrons_per_atom": 5.1, "centre_eV": -4.08, "lower_mark_eV": -5.2, "upper_mark_eV": -1.8}, "H 1s": {"electrons_per_atom": 0.4, "centre_eV": -4.91, "lower_mark_eV": -5.5, "upper_mark_eV": -3.9}, "Cl 3p": {"electrons_per_atom": 5.3, "centre_eV": -1.97, "lower_mark_eV": -4.6, "upper_mark_eV": -0.4}}, "shares_within_0.3_eV_of_the_valence_band_top_percent": {"Cl 3p": 99, "Mn 3d": 1}, "shares_within_0.3_eV_of_the_conduction_band_bottom_percent": {"Cl 3p": 59, "Mn 3d": 38, "the rest": 3}, "shares_of_the_highest_filled_state_percent": {"Cl 3p": 100}, "shares_of_the_lowest_empty_state_percent": {"Cl 3p": 57, "Mn 3d": 39, "the rest": 3}, "other_spins_edge_below_the_valence_band_top_eV": 0.03, "other_spins_edge_above_the_conduction_band_bottom_eV": 1.8, "top_and_bottom_have_opposite_spins": true}, "ground_state": {"method": "r²SCAN+U+rVV10", "program": "our DFT code", "energy_above_hull_meV_per_atom": 52, "magnetic_order": "ferromagnetic", "kind_of_order_is_decided_in_this_method": false}, "notes_on_the_results": {"notes": ["The remaining notes are on the crystal's structure and ground state.", "The magnetic order is undecided, since the lowest states are too close to rank with confidence.", "The gap depends on the order: in r²SCAN+U+rVV10 and on the same k-points, another state, with opposed spins and no net moment, has a gap that is 0.06 eV wider."]}, "run_times": {"this_property": ["Our DFT code, r²SCAN+U+rVV10 single point with density of states (18 atoms, 80 k-points, 490-point k-mesh for the density of states, spin-polarised): 2.5 min on 16 vCPUs (Intel Xeon)."]}}